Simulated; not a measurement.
{"formula": "CaLaMg4Pt2", "space_group": "Amm2", "property": "optical response and colour of a metal", "method": {"name": "r²SCAN", "program": "dft", "known_error": "In our tests on 21 metals, its reflectance near 633 nm missed the measured one by 4 percentage points in the median, but by 19 to 28 in copper, TiN and AuAl₂, and in an earlier test by 38 in VN."}, "notes": ["The spectrum is that of independent particles, without local fields or spin–orbit coupling. The free electrons' damping isn't calculated, but taken as 0.1 eV. The transitions between bands are smeared by 0.1 eV, and their lifetimes, which would smooth peaks and dips, are left out.", "A reflectance is a flat surface's at normal incidence, and the colour is that of its mirror reflection in daylight. They and ε are means over polarisations. The film is free-standing and has that mean ε, and the sunlight is AM1.5G. The sphere is far smaller than the wavelength, and a value for a range is a mean over photon energy.", "r²SCAN misplaces the f levels of La, so the transitions from or to them are unreliable.", "The lowest plasmon is taken as the first energy at which ε₁ rises through zero with an ε₂ under 2, or under 5 if that zero is sharp. The strongest peak of energy loss can lie far higher. Over 8 eV ε₁ often grazes zero, so the plasmon can be many eV wide, and another zero could have counted. Its energy hasn't been tested against measurement."], "structure": {"cell": {"a": 8.276, "b": 4.255, "c": 10.486}, "sites": [["Ca", "2a", 0, 0, 0], ["La", "2b", 0.5, 0, 0.1166], ["Mg", "4c", 0.1871, 0, 0.716], ["Mg", "4c", 0.3007, 0, 0.4003], ["Pt", "2a", 0, 0, 0.2857], ["Pt", "2b", 0.5, 0, 0.8287]], "relaxed_in": "r²SCAN", "starting_structure": "a calculated one from the Open Quantum Materials Database"}, "values": {"unscreened_plasma_energy_of_free_electrons_eV": 3.24, "least_unscreened_plasma_energy_over_polarisations_eV": 2.29, "polarisation_of_plasmon_and_onset": "along b", "lowest_plasmon_eV": 10.86, "interband_onset_eV": null, "reflectance_percent": {"450 nm": 51, "550 nm": 58, "633 nm": 60, "650 nm": 60}, "permittivity_at_633_nm": {"ε1": -7.0, "ε2": 15}, "interband_ε2": {"0.5 eV": 91, "0.75 eV": 54, "1 eV": 37, "1.25 eV": 25, "1.5 eV": 19, "2 eV": 14, "3 eV": 9.0, "5 eV": 4.1}, "plasmonic_quality_−ε1/ε2_at_633_nm": 0.46, "colour_CIELAB": {"L*": 81, "a*": 0, "b*": 6, "C*": 6}, "sunlight_absorbed_by_an_opaque_piece_percent": 37, "daylight_through_a_10_nm_film_percent": 33, "width_of_hyperbolic_range_eV": 0.0, "absorption_of_a_small_sphere_in_water_um2_per_um3": {"400 to 700 nm": 24, "700 to 1350 nm": 5.6}, "mean_interband_ε2_from_800_to_2500_nm": 41}, "ground_state": {"method": "r²SCAN", "program": "dft", "energy_above_hull_meV_per_atom": 7, "magnetic_order": "none"}, "notes_on_the_results": {"notes": ["The free electrons' plasma energy is 3.24 eV (3.4 along a, 3.8 along b and 2.3 along c). The plasmon is given for light polarised along b, where the crystal conducts best. With the transitions between bands, the lowest plasmon lies at 10.86 eV, where that polarisation's ε₁ rises through zero and ε₂, with the free electrons' part, is 1.0.", "For light polarised along b, the ε₂ of the transitions between bands is already over 1 at 0.3 eV, the lowest energy that is looked at, so no onset is given. A clear window, in which it stays under 1 just above the plasmon, is looked for only where the plasmon lies under 5 eV.", "At 633 nm, depending on the polarisation, it reflects 61% along a, 63% along b and 56% along c, a contrast of 7 points.", "The absorption of a small sphere of it in water has no strong, clear peak between 0.5 and 5 eV, but rises to 102 μm² per μm³ by 5 eV. The sphere's plasmon needs ε₁ near −3.5 and a small ε₂.", "From 0.3 eV, the lowest energy that is looked at, to 0.39 eV, ε₁ is negative for one polarisation and positive for another. But to count as hyperbolic it has to be larger in size than ε₂ in both, and no such range is 0.05 eV wide. Within that stretch it comes nearest at 0.30 eV, where ε is −81 + 190i along a, −74 + 191i along b and 24 + 146i along c."]}, "run_times": {"this_property": ["r²SCAN single point with independent-particle optics (8 atoms, 400 k-points, 80 empty bands, k·p interpolation between the k-points): 37 min on 4 vCPUs (AMD EPYC)."]}}